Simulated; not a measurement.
{"material": "amorphous SiO₂/largely crystalline HfO₂ with an oxide layer of 50% Pr and 50% Ti, at 3.6×10¹⁴ cations/cm²", "family": "thinner and thicker dipole layers between amorphous silica and largely crystalline hafnia", "design": {"dopant": "Pr", "codopant": "Ti", "share": 50, "cations": 4}, "added_cations_1e14_per_cm2": {"Pr": 1.81, "Ti": 1.81}, "method": "Learned potentials made this structure. NEP89 quenched the two films, and PET-MAD relaxed them, and then, with every mass set to 25 u, melted the middle of the stack at 5000 K, held it at 3200 K for 4.5 ps, cooled it to 1400 K in 9 ps and then to 100 K, and relaxed it. r²SCAN in our DFT code at 500 eV (PAW, Γ point, dipole correction) then relaxed it for up to 12 steps, towards 0.12 eV/Å. Atoms tagged 0 stayed where the potentials put them, and those tagged 2 moved as one body. The undoped stacks' and crystalline oxides' values were calculated beforehand in our DFT code, with the same PAW files. A threshold shift is the vacuum step of a blank, which is the same stack with a layer of HfO₂, less this stack's. The learned potential is poor for open 4f shells, so it melted La in place of Pr, and only the DFT relaxation tells the two apart. There Pr is trivalent, with its 4f electrons held in the core, so their levels are left out of the gap. The blank's layer has as many cations as this one. What HSE06 adds to the blank is taken from a blank with eight. No cell was tested for whether bonds still join the silica to the hafnia.", "check_against_measurements": "At this dose the method failed its check. With La, Al and Y, mean shifts from the blank were 0.165 V off, where predicting no shift gives 0.166, though the three came out in the measured order. From the stack with no layer, which wasn't the check's zero, they were 0.05 V off. The measured values were interpolated or scaled from other doses, and the other elements and quantities are unchecked at this one. No measured shift was compared for Pr. Measured with Ti alone, in other stacks: about +0.25 V for 1 nm of its oxide (Maeng et al., Applied Physics Letters 96, 082905, 2010).", "limits": "There is no silicon channel, gate metal or fixed charge, and the layer was put at the interface by hand. The potentials have no explicit long-range electrostatics. PET-MAD's energies favour large dipoles more than r²SCAN's do, so it probably exaggerates differences between layers. The slab's free faces can set its gap. The melt's height is fixed by an assumed volume for each oxide, which the added thickness mostly repeats.", "note": "This is one small glass. Its step scatters from glass to glass by 0.6 to 1.2 V, depending on the layer, so only the mean of many is a prediction. A state's shares are as our DFT code divides it among the atoms, and another division would give other shares.", "caution": "Some of these results are doubtful; see the notes after them.", "zero_of_the_shifts": "The blank only adds HfO₂ to HfO₂, which should shift nothing, yet its vacuum step lies 0.21 ± 0.05 V from that of the stack with no layer, for an unknown cause. So the zero of these shifts is unsure by about that much, and those from the blank were mostly more negative than the measured ones.", "threshold_shift_of_all_cells_V": {"mean": -0.266, "standard_error": 0.067, "cells": 128, "mean_from_the_stack_with_no_layer": -0.053}, "r2SCAN": {"vacuum_step_hafnia_less_silica_eV": -2.934, "slab_gap_eV": 2.213, "highest_filled_state_shares": {"O": 0.95, "Si": 0.05, "Hf": 0.0, "Pr": 0.0, "Ti": 0.0}, "lowest_empty_state_shares": {"O": 0.2, "Si": 0.0, "Hf": 0.05, "Pr": 0.0, "Ti": 0.75}, "threshold_shift_V": 2.271, "largest_force_left_eV_per_angstrom": 0.114, "dopants": {"Pr": {"effective_coordination_number": 4.66, "oxygen_bond_angstrom": 2.404, "share_of_its_oxygens_on_Si": 0.73, "share_of_its_oxygens_on_Hf": 0.36}, "Ti": {"effective_coordination_number": 4.36, "oxygen_bond_angstrom": 1.888, "share_of_its_oxygens_on_Si": 0.2, "share_of_its_oxygens_on_Hf": 0.6}}, "Si_O_Si_bridges": 42, "oxygens_on_one_Si": 13, "O_O_bonds": 0}, "structure_from_the_learned_potentials": {"cell_angstrom": [10.5, 10.5, 28.0], "elements": "O Si Si O Si Si O O O O O O O O Si Si O Si O O Si O Si O O O O O O O O O Si Si Si Si O Si O O O O O O O O O Si Si Si O O Si O Si Si Si O O Si O Si O O O O O O O O Si O O O O Hf O Hf Hf O O Hf O O Hf O O O O O O O O O Hf O O O O Hf Hf O Hf Hf Hf O O Hf O Hf O O Hf Hf Hf O Hf O Hf Hf O Hf O O O O O O O O O O O O Hf O O Hf O O Hf Hf O O O Pr Pr O O Ti Ti O O O O", "tags": "00111101010010011110101010000111100000111001111110000100010111100000100121211221211121122222111212121221122221222221121211111112212111122221121211111111111", "positions_angstrom": [[3.792, 8.636, 7.769], [7.759, 6.128, 6.036], [9.059, 1.172, 9.437], [5.861, 8.71, 12.651], [0.095, 8.786, 9.132], [2.237, 9.476, 11.272], [2.529, 9.743, 5.84], [3.853, 5.21, 9.892], [0.84, 8.974, 7.643], [9.697, 7.417, 9.07], [9.82, 1.981, 8.172], [0.315, 0.647, 6.152], [1.118, 8.653, 10.414], [5.934, 2.507, 5.746], [5.158, 8.145, 8.51], [7.686, 1.255, 14.075], [7.639, 3.989, 12.151], [3.211, 1.081, 9.165], [5.76, 1.406, 17.579], [5.305, 6.587, 8.128], [4.693, 1.281, 13.947], [7.894, 6.068, 7.647], [3.887, 5.293, 11.48], [7.062, 10.428, 5.7], [6.878, 3.176, 9.652], [6.581, 5.103, 5.588], [7.075, 1.338, 7.898], [5.059, 8.904, 5.463], [7.426, 7.683, 5.627], [5.187, 8.346, 10.097], [3.298, 8.425, 11.934], [7.588, 0.731, 10.009], [8.079, 3.672, 10.626], [0.003, 4.905, 6.175], [1.467, 10.311, 6.925], [2.9, 5.617, 5.969], [6.392, 8.9, 7.768], [5.436, 4.038, 6.053], [4.598, 3.853, 11.865], [2.465, 5.521, 12.167], [9.329, 2.456, 10.575], [0.161, 3.307, 6.022], [8.515, 2.015, 5.849], [4.988, 6.402, 11.933], [0.572, 0.934, 18.197], [1.334, 1.369, 15.486], [2.916, 2.338, 10.279], [0.907, 6.935, 16.612], [6.267, 1.609, 9.35], [7.073, 1.446, 6.279], [10.377, 5.223, 7.774], [4.625, 1.343, 8.477], [3.629, 8.592, 6.133], [8.779, 4.996, 9.926], [6.535, 8.962, 6.129], [9.963, 1.967, 6.552], [4.356, 5.309, 8.393], [3.651, 1.712, 12.77], [9.2, 5.596, 5.454], [4.159, 2.347, 11.356], [3.076, 10.325, 10.183], [4.851, 8.025, 11.646], [9.875, 10.238, 9.48], [1.372, 5.433, 5.501], [4.016, 4.548, 5.382], [2.956, 5.472, 7.595], [5.168, 4.098, 7.669], [2.117, 0.875, 7.999], [6.204, 1.562, 13.363], [3.246, 7.139, 5.561], [9.157, 5.873, 8.627], [5.378, 1.511, 10.798], [4.307, 7.342, 22.618], [9.693, 3.069, 17.169], [0.81, 10.156, 22.573], [6.263, 10.135, 18.473], [4.245, 9.299, 18.854], [0.809, 3.537, 21.083], [4.31, 8.788, 21.096], [2.472, 3.834, 16.859], [6.061, 4.952, 20.601], [2.497, 5.08, 18.434], [8.003, 5.986, 18.138], [5.876, 9.1, 16.794], [4.308, 3.536, 21.085], [7.614, 2.382, 15.256], [7.736, 3.591, 18.952], [6.061, 10.202, 20.611], [0.808, 4.902, 22.558], [7.807, 10.156, 22.572], [7.811, 4.903, 22.558], [2.559, 4.95, 20.602], [6.148, 3.948, 16.893], [10.236, 8.054, 16.761], [2.348, 10.255, 18.477], [7.806, 2.098, 22.614], [4.561, 7.494, 15.198], [7.806, 7.343, 22.617], [4.245, 10.314, 14.443], [6.058, 6.198, 22.188], [6.052, 8.684, 14.62], [4.307, 2.096, 22.616], [0.809, 8.79, 21.098], [9.522, 9.932, 18.434], [7.69, 2.312, 17.279], [2.56, 2.422, 20.801], [9.559, 7.675, 20.806], [7.809, 8.789, 21.097], [9.558, 10.202, 20.616], [6.244, 5.202, 18.481], [6.058, 7.675, 20.805], [2.558, 10.203, 20.614], [9.558, 6.197, 22.188], [9.557, 0.955, 22.197], [2.558, 6.198, 22.188], [0.811, 9.036, 19.024], [9.504, 4.695, 18.481], [0.809, 2.098, 22.613], [2.037, 10.191, 14.697], [6.058, 0.951, 22.195], [2.603, 9.436, 16.578], [9.163, 8.983, 15.268], [2.304, 7.009, 17.542], [2.914, 1.537, 17.766], [7.496, 10.214, 14.556], [7.716, 7.647, 14.86], [7.974, 0.879, 18.652], [9.558, 2.423, 20.802], [4.313, 10.154, 22.57], [0.384, 9.242, 14.401], [4.31, 4.902, 22.558], [4.668, 6.371, 18.125], [0.946, 3.778, 19.001], [1.363, 6.526, 15.123], [4.135, 7.973, 17.018], [9.56, 4.95, 20.6], [6.057, 2.423, 20.802], [7.808, 3.537, 21.084], [2.559, 7.676, 20.806], [4.25, 3.893, 18.884], [4.341, 2.793, 17.061], [2.559, 0.953, 22.196], [7.822, 8.888, 18.971], [0.809, 7.342, 22.617], [9.035, 10.438, 16.583], [0.451, 2.157, 12.514], [6.113, 4.251, 13.905], [1.197, 3.762, 13.846], [4.576, 2.384, 15.119], [1.066, 2.327, 17.093], [2.242, 5.198, 14.021], [0.404, 5.652, 17.477], [9.057, 1.369, 13.29], [1.713, 10.418, 12.518], [3.935, 4.869, 14.396]]}, "structure_after_r2SCAN": {"cell_angstrom": [10.5, 10.5, 28.0], "elements": "O Si Si O Si Si O O O O O O O O Si Si O Si O O Si O Si O O O O O O O O O Si Si Si Si O Si O O O O O O O O O Si Si Si O O Si O Si Si Si O O Si O Si O O O O O O O O Si O O O O Hf O Hf Hf O O Hf O O Hf O O O O O O O O O Hf O O O O Hf Hf O Hf Hf Hf O O Hf O Hf O O Hf Hf Hf O Hf O Hf Hf O Hf O O O O O O O O O O O O Hf O O Hf O O Hf Hf O O O Pr Pr O O Ti Ti O O O O", "tags": "00111101010010011110101010000111100000111001111110000100010111100000100121211221211121122222111212121221122221222221121211111112212111122221121211111111111", "positions_angstrom": [[3.792, 8.636, 7.769], [7.759, 6.128, 6.036], [9.138, 1.133, 9.437], [6.05, 8.45, 12.568], [0.134, 8.743, 9.13], [2.346, 9.258, 11.183], [2.529, 9.743, 5.84], [3.885, 5.034, 9.885], [0.84, 8.974, 7.643], [9.673, 7.422, 9.067], [9.82, 1.981, 8.172], [0.315, 0.647, 6.152], [1.188, 8.47, 10.365], [5.934, 2.507, 5.746], [5.158, 8.145, 8.51], [8.006, 0.694, 13.848], [7.773, 3.828, 12.188], [3.241, 0.972, 9.149], [6.122, 0.711, 17.458], [5.305, 6.587, 8.128], [4.993, 0.753, 13.809], [7.894, 6.068, 7.647], [4.037, 5.056, 11.469], [7.062, 10.428, 5.7], [6.911, 3.109, 9.72], [6.581, 5.103, 5.588], [7.075, 1.338, 7.898], [5.059, 8.904, 5.463], [7.426, 7.683, 5.627], [5.239, 8.304, 10.089], [3.406, 8.24, 11.906], [7.68, 0.657, 9.958], [8.153, 3.616, 10.636], [0.003, 4.905, 6.175], [1.467, 10.311, 6.925], [2.9, 5.617, 5.969], [6.392, 8.9, 7.768], [5.436, 4.038, 6.053], [4.73, 3.606, 11.857], [2.652, 5.218, 12.246], [9.412, 2.418, 10.556], [0.161, 3.307, 6.022], [8.515, 2.015, 5.849], [5.106, 6.212, 11.83], [0.918, 0.189, 18.105], [1.653, 0.751, 15.459], [2.923, 2.11, 10.41], [1.186, 6.367, 16.604], [6.335, 1.552, 9.351], [7.073, 1.446, 6.279], [10.377, 5.223, 7.774], [4.625, 1.343, 8.477], [3.629, 8.592, 6.133], [8.783, 4.97, 9.924], [6.535, 8.962, 6.129], [9.963, 1.967, 6.552], [4.356, 5.309, 8.393], [3.9, 1.343, 12.765], [9.2, 5.596, 5.454], [4.261, 2.109, 11.38], [3.126, 10.143, 10.087], [4.968, 7.827, 11.597], [10.039, 10.247, 9.563], [1.372, 5.433, 5.501], [4.016, 4.548, 5.382], [2.956, 5.472, 7.595], [5.168, 4.098, 7.669], [2.117, 0.875, 7.999], [6.494, 0.988, 13.2], [3.246, 7.139, 5.561], [9.157, 5.873, 8.627], [5.458, 1.296, 10.758], [4.651, 6.589, 22.45], [10.041, 2.385, 17.025], [1.154, 9.403, 22.405], [6.61, 9.424, 18.324], [4.597, 8.549, 18.694], [1.153, 2.783, 20.915], [4.654, 8.035, 20.928], [2.801, 3.146, 16.76], [6.405, 4.198, 20.434], [2.825, 4.412, 18.279], [8.337, 5.248, 17.971], [6.197, 8.495, 16.595], [4.652, 2.782, 20.917], [7.932, 1.746, 15.101], [8.07, 2.844, 18.789], [6.405, 9.448, 20.444], [1.152, 4.148, 22.39], [8.151, 9.402, 22.404], [8.155, 4.15, 22.39], [2.903, 4.197, 20.434], [6.484, 3.259, 16.728], [10.514, 7.514, 16.706], [2.692, 9.516, 18.304], [8.15, 1.345, 22.446], [4.937, 6.896, 14.976], [8.15, 6.589, 22.449], [4.49, 9.811, 14.315], [6.402, 5.445, 22.02], [6.418, 8.133, 14.477], [4.651, 1.343, 22.448], [1.153, 8.036, 20.93], [9.875, 9.178, 18.242], [8.073, 1.543, 17.106], [2.904, 1.668, 20.633], [9.903, 6.922, 20.638], [8.153, 8.036, 20.929], [9.902, 9.448, 20.448], [6.572, 4.48, 18.311], [6.402, 6.922, 20.637], [2.902, 9.449, 20.446], [9.902, 5.443, 22.02], [9.901, 0.201, 22.029], [2.902, 5.444, 22.02], [1.166, 8.281, 18.876], [9.822, 3.972, 18.333], [1.153, 1.345, 22.445], [2.34, 9.667, 14.508], [6.402, 0.197, 22.027], [2.942, 8.771, 16.397], [9.512, 8.414, 15.078], [2.665, 6.368, 17.404], [3.274, 0.832, 17.71], [7.904, 9.644, 14.342], [8.067, 7.088, 14.685], [8.322, 0.138, 18.527], [9.902, 1.67, 20.635], [4.657, 9.401, 22.402], [0.765, 8.584, 14.268], [4.654, 4.148, 22.39], [5.038, 5.674, 17.88], [1.289, 3.038, 18.837], [1.504, 5.899, 15.111], [4.478, 7.302, 16.801], [9.903, 4.197, 20.433], [6.401, 1.669, 20.634], [8.151, 2.784, 20.916], [2.903, 6.923, 20.638], [4.608, 3.208, 18.744], [4.683, 2.074, 16.974], [2.902, 0.199, 22.028], [8.155, 8.152, 18.802], [1.153, 6.589, 22.449], [9.342, 9.862, 16.432], [0.668, 1.832, 12.19], [6.33, 3.681, 13.974], [1.453, 3.199, 13.752], [4.961, 1.803, 15.032], [1.406, 1.643, 17.046], [2.457, 4.645, 14.012], [0.736, 5.11, 17.55], [9.331, 0.894, 13.022], [1.835, 10.182, 12.447], [4.129, 4.314, 14.461]]}, "notes_on_the_results": {"known_limit": "Where our DFT code holds a lanthanide's 4f shell in the core, it uses pslibrary's PAW files with an added f projector. That projector was set by agreement with VASP, so a repeat in VASP isn't wholly independent. "}, "run_times": ["melt and quench of 2 cells with the learned potential PET-MAD, 64 runs (155 atoms): 2,982 to 7,378 s each on 4 vCPUs (AMD EPYC, Intel Xeon).", "r²SCAN relaxation in our DFT code, 128 runs (155 atoms): 131 to 1,157 s each on 16 vCPUs (AMD EPYC, Intel Xeon).", "HSE06 single point in our DFT code, 4 runs (155 atoms): 582 to 663 s each on 16 vCPUs (AMD EPYC)."]}